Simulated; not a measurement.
{"fragment": "SiH2N(C(CH3)(NCH(CH3)2))(CH(CH3)2)", "formula": "SiC8H19N2", "face": "δ-Ni₂Si(100)", "about": "Part of a network of reactions for the thermal atomic layer deposition of Ni2Si on itself. The slab was cut from the crystal at rev-vdW-DF2's lattice (a = 5.016, b = 3.715, c = 7.040 Å), and is 6.9 Å thick, with its lowest 44% of atoms held and Ni outermost. In rev-vdW-DF2 it had the lowest surface energy, by only 1 to 3%, of 57 endings of 9 low-index faces that aren't polar, each in its smallest cell, at chemical potentials midway between those of the film's equilibria with its two neighbouring solids. In rev-vdW-DF2's tests of this slab with Cl, CO and an adatom, a finer k-mesh than the energies' moved an energy of adsorption by up to 0.007 eV (0.5%), a wider cell (where the site was the same) by 0.009 eV (0.7%), and more held layers by 0.07 eV (5.0%), where the percentages are of those energies' mean size. The film is taken to be this form of the crystal, though it may grow in another, or be amorphous.", "method": "Plane-wave PAW DFT. rev-vdW-DF2 made the structures and vibrations, from starts that learned potentials proposed, and r²SCAN+rVV10, optB88-vdW and RPBE are single points on those structures. optB88-vdW is close kin to rev-vdW-DF2, so their agreement shows little, and RPBE has no dispersion, so it binds large fragments too weakly. A star marks what is adsorbed. Each fragment is alone in its cell on a clean face, where a film that grows is crowded and rough. Energies are electronic, with no zero-point energy unless they say so. The slab is Ni72Si36, with its lowest 48 atoms held, in a cell of 1.57 nm² by 25 Å, with a dipole correction. Its k-mesh is 2×2 shifted for structures and 2×2 shifted for energies, which are extrapolated from a Gaussian smearing of 0.2 eV. Each energy had a search for lower electronic states. rev-vdW-DF2's also tested for a magnet, and the other methods have spin only where it found one. Free molecules and solids were relaxed in rev-vdW-DF2 too, in cells and meshes of their own, and each method has one cutoff for them and the slab. Atoms count as bonded within 1.22 times the sum of their covalent radii plus 0.1 Å, and hollows of different stacking aren't told apart. Wavenumbers are with the slab held still, so by the reduced mass the stretch of a bond to one of its atoms is too low, by up to about half where that atom is much the lighter.", "search": "The learned potential PET-MAD relaxed 112 starts, which were made by docking it at random sites. It then tried 96 changes to the lowest. Another learned potential relaxed 144 more starts. DFT relaxed 4 of the proposed structures.", "known_errors": ["Against 9 binding energies of H, O and small molecules on Ru, Rh and Ir, derived from measurements, the mean absolute error was 0.33 eV (29% of the mean size) in rev-vdW-DF2, 0.49 (43%) in r²SCAN+rVV10, 0.33 (29%) in optB88-vdW and 0.29 (25%) in RPBE. In rev-vdW-DF2, all of them were too strong. RPBE's error is mostly that of NH₃ and two alkanes, which it binds too weakly or not at all. In rev-vdW-DF2, 7 differences between them of over 0.2 eV (0.61 on average) were 25% off, and 100% had the right sign. So rev-vdW-DF2 missed our pass mark (0.2 eV and 25%, with differences under 50% off and 85% right in sign). Trends between faces are barely tested. No measured case had a halogen, a precursor or a large ligand, or was on Mo or a compound.", "A random 75 early fragments were searched again, about three times as hard and from another seed. In rev-vdW-DF2 that found a state over 0.1 eV lower (3% of a mean formation energy) in 6 of them, by at most 0.8 eV. The larger ones among them had had about 50 to 65 starts on PET-MAD, where later ones have 112."], "first_starts_that_became_something_else_on_PET-MAD": {"SiHN(C(CH3)(NCH(CH3)2))(CH(CH3)2)* + H*": 5, "[CH3][CH]([CH3])[N]1[SiH2]2[N]([CH]([CH3])[CH3])[C]12[CH3]*": 2, "cyclo[C(CH3)(NCH(CH3)2)N(CH(CH3)2)SiH]* + H*": 1, "iPr-amd* + SiH2*": 1, "others": 1}, "formation_energy_eV": {"reaction": "8 CH4(g) + 2 NH3(g) + SiH4(g) → SiH2N(C(CH3)(NCH(CH3)2))(CH(CH3)2)* + 11.5 H2(g)", "rev-vdW-DF2": 3.6, "r²SCAN+rVV10": 4.06, "optB88-vdW": 3.63, "RPBE": 7.4, "range": "3.80 eV, 81% of their mean size (0.46 eV without RPBE)", "signs": "agree"}, "in_rev-vdW-DF2": {"bonded": "N to 1 Ni; H to 1 Ni (×2); Si to 3 Ni and 1 Si", "bonds_to_the_slab_Å": {"N6–Ni(s)": [2.02], "H14–Ni(s)": [1.76], "Si18–Ni(s)": [2.21, 2.32, 2.7], "Si18–Si(s)": [2.77], "H19–Ni(s)": [1.55]}, "own_bonds_Å": {"C1–C5": 1.51, "C5–N6": 1.33, "N6–C7": 1.48, "C7–C9": 1.53, "C7–C13": 1.54, "C5–N17": 1.35, "N17–Si18": 1.82, "Si18–H19": 1.75, "Si18–H20": 1.5, "N17–C21": 1.48, "C21–C23": 1.53, "C21–C27": 1.53}, "bader_charge_e": 0.25, "bader_charges_e": {"C1": 0.02, "C5": 1.01, "N6": -1.08, "C7": 0.35, "C9": 0.02, "C13": -0.03, "N17": -1.41, "Si18": 1.92, "C21": 0.34, "C23": 0.03, "C27": 0.01}, "work_function_eV": {"clean": 4.96, "with_it": 3.84}, "d_band_centre_of_the_bonded_atoms_when_clean_eV": -1.48, "largest_move_of_a_slab_atom_Å": 0.29, "wavenumbers_cm-1": "51 56 60 74 102 109 112 143 150 174 182 200 229 250 260 261 279 295 308 341 375 429 435 447 458 502 525 552 570 682 703 764 808 836 863 880 903 925 928 945 975 990 1012 1046 1066 1107 1120 1134 1155 1174 1273 1287 1306 1322 1343 1349 1350 1355 1369 1399 1411 1425 1425 1428 1437 1441 1446 1449 1456 1484 1522 1694 2093 2551 2866 2932 2939 2943 2950 2959 2973 2997 3007 3009 3011 3013 3018 3021 3023 3101", "poses_and_their_eV_above_it_on_the_structures_mesh": [["N to 1 Ni; H to 1 Ni (×2); Si to 3 Ni and 1 Si", 0.0], ["N to 1 Ni; Si to 3 Ni and 1 Si; H to 1 Ni", 0.03], ["N to 1 Ni; H to 1 Ni (×2); Si to 3 Ni and 1 Si", 0.03], ["N to 1 Ni (×2); Si to 3 Ni; H to 1 Ni", 0.34]], "structure_Å": "C1 0.00 0.00 4.27; H2 -0.50 -0.63 5.02; H3 -0.12 1.04 4.59; H4 1.07 -0.25 4.26; C5 -0.63 -0.22 2.92; N6 -0.34 -1.27 2.15; C7 0.27 -2.45 2.81; H8 0.27 -2.25 3.90; C9 -0.58 -3.70 2.61; H10 -1.62 -3.52 2.94; H11 -0.16 -4.53 3.18; H12 -0.61 -3.99 1.55; C13 1.74 -2.68 2.43; H14 1.80 -3.49 1.64; H15 2.26 -1.76 2.16; H16 2.29 -3.15 3.27; N17 -1.59 0.61 2.46; Si18 -2.69 -0.32 1.33; H19 -4.00 0.81 1.57; H20 -3.23 -1.42 2.19; C21 -1.76 2.04 2.77; H22 -2.36 2.42 1.93; C23 -2.58 2.28 4.04; H24 -2.80 3.35 4.14; H25 -3.53 1.74 3.99; H26 -2.05 1.96 4.95; C27 -0.45 2.84 2.73; H28 0.14 2.55 1.84; H29 -0.69 3.91 2.63; H30 0.18 2.72 3.62; Ni(s) -0.84 -1.15 0.20; Ni(s) 2.29 -3.04 0.01; Ni(s) -2.90 -0.94 -1.29; Si(s) -1.70 1.01 -0.89; Ni(s) -3.98 0.91 0.03"}, "run_times": ["a search for a fragment's poses with the learned potential PET-MAD (138 atoms): 1,202 s on 16 vCPUs (Intel Xeon).", "relaxations with a learned potential, and not DFT (138 atoms): 31 s on one shared H100.", "rev-vdW-DF2 relaxation of a slab, 5 runs (108 to 138 atoms): 70 to 838 s each on 16 vCPUs (AMD EPYC, Intel Xeon).", "rev-vdW-DF2 single point on a slab, with a search for lower electronic states, 3 runs (108 to 138 atoms): 65 to 1,371 s each on 16 vCPUs (AMD EPYC, Intel Xeon).", "r²SCAN+rVV10 single point on a slab, with a search for lower electronic states, 2 runs (108 to 138 atoms): 229 to 272 s each on 16 vCPUs (AMD EPYC).", "optB88-vdW single point on a slab, with a search for lower electronic states, 2 runs (108 to 138 atoms): 73 to 76 s each on 16 vCPUs (AMD EPYC).", "RPBE single point on a slab, with a search for lower electronic states, 2 runs (108 to 138 atoms): 70 to 109 s each on 16 vCPUs (AMD EPYC, Intel Xeon).", "rev-vdW-DF2 force constants of an adsorbate by finite differences in the DFT code, 5 runs (138 atoms): 959 to 5,080 s each on 16 vCPUs (AMD EPYC, Intel Xeon)."]}